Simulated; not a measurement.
{"formula": "BaPdP", "space_group": "P2_13", "property": "electric field gradients and quadrupole couplings", "method": {"name": "r²SCAN", "program": "dft", "known_error": "In our tests on 74 crystals, 83 quadrupole couplings of various elements lay typically 10% from the measured ones, and within 25% four times in five, though small ones can be far off."}, "notes": ["The gradients are for atoms at rest. Vzz is the tensor's principal value of largest size. A coupling is the size of eQVzz/h, for the isotope's tabulated quadrupole moment Q (Stone, IAEA, INDC(NDS)-0833, 2021)."], "caution": "Some of these results are doubtful; see the notes after them.", "structure": {"cell": {"a": 6.601}, "sites": [["Ba", "4a", 0.1112, 0.1112, 0.1112], ["Pd", "4a", 0.4009, 0.4009, 0.4009], ["P", "4a", 0.8326, 0.8326, 0.8326]], "relaxed_in": "r²SCAN", "starting_structure": "a calculated one from the Open Quantum Materials Database"}, "values": {"sites": {"Ba": {"Vzz_1e21_V_per_m2": -4.78, "asymmetry": 0.0, "Vzz_axis": "along ⟨111⟩ (along its bonds to P and Pd)", "isotope": "137Ba", "quadrupole_coupling_size_MHz": 27.3, "highest_NQR_line_MHz": 13.6}, "Pd": {"Vzz_1e21_V_per_m2": null}, "P": {"Vzz_1e21_V_per_m2": -1.7, "asymmetry": 0.0}}}, "ground_state": {"method": "r²SCAN", "program": "dft", "energy_above_hull_meV_per_atom": 0, "magnetic_order": "none"}, "notes_on_the_results": {"notes": ["In 10²¹ V/m², Vzz comes out as +12.7 (asymmetry 0.00) at Pd. That isn't given as a value, since it's what is left of large parts that cancel, on which our codes have disagreed.", "Among the atoms of Ba, Vzz lies along 4 different directions.", "At P, a coarser mesh of k-points may change the gradient by up to a quarter, or by 0.04 × 10²¹ V/m² where it is small."]}, "run_times": {"this_property": ["r²SCAN single point with electric field gradients (12 atoms, 686 k-points): 12 s on 16 vCPUs (AMD EPYC).", "r²SCAN single point with electric field gradients (12 atoms, 432 k-points): 22 s on 4 vCPUs (AMD EPYC).", "Together these used 4.7 vCPU-minutes."]}}